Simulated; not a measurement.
{"formula": "La2AgZn2", "space_group": "C2/m", "property": "electric field gradients and quadrupole couplings", "method": {"name": "r²SCAN", "program": "dft", "known_error": "In our tests on 74 crystals, 83 quadrupole couplings of various elements lay typically 10% from the measured ones, and within 25% four times in five, though small ones can be far off."}, "notes": ["The gradients are for atoms at rest. Vzz is the tensor's principal value of largest size. A coupling is the size of eQVzz/h, for the isotope's tabulated quadrupole moment Q (Stone, IAEA, INDC(NDS)-0833, 2021). A site's number counts its element's sites in the structure's order."], "caution": "Some of these results are doubtful; see the notes after them.", "values": {"sites": {"La1": {"Vzz_1e21_V_per_m2": -4.93, "asymmetry": 0.18, "Vzz_axis": "along b", "isotope": "139La", "quadrupole_coupling_size_MHz": 24.6, "highest_NQR_line_MHz": 5.24}, "La2": {"Vzz_1e21_V_per_m2": 9.12, "asymmetry": 0.17, "Vzz_axis": "at 17° to its shortest bond (to Zn)", "isotope": "139La", "quadrupole_coupling_size_MHz": 45.4, "highest_NQR_line_MHz": 9.71}, "Ag": {"Vzz_1e21_V_per_m2": 11.4, "asymmetry": 0.28}, "Zn1": {"Vzz_1e21_V_per_m2": 3.9, "asymmetry": 0.17, "isotope": "67Zn", "quadrupole_coupling_size_MHz": 11.5, "highest_NQR_line_MHz": 3.43}, "Zn2": {"Vzz_1e21_V_per_m2": 4.54, "asymmetry": 0.67, "isotope": "67Zn", "quadrupole_coupling_size_MHz": 13.4, "highest_NQR_line_MHz": 3.74}}}, "structure": {"cell": {"a": 10.399, "b": 4.761, "c": 11.177, "beta": 115.66}, "sites": [["La", "4i", 0.0223, 0, 0.3365], ["La", "4i", 0.2045, 0, 0.1098], ["Ag", "4i", 0.2714, 0, 0.6535], ["Zn", "4i", 0.362, 0, 0.4357], ["Zn", "4i", 0.4992, 0, 0.1108]], "relaxed_in": "r²SCAN", "starting_structure": "a calculated one from the Alexandria database"}, "ground_state": {"method": "r²SCAN", "program": "dft", "energy_above_hull_meV_per_atom": 25, "magnetic_order": "none"}, "notes_on_the_results": {"notes": ["At Ag, Zn1 and Zn2, a coarser mesh of k-points may change the gradient by up to a quarter, or by 0.04 × 10²¹ V/m² where it is small."]}, "run_times": {"this_property": ["r²SCAN single point with electric field gradients, 2 runs (10 atoms): 32 s (864 k-points) and 41 s (1,728 k-points) on 16 vCPUs (AMD EPYC)."]}}